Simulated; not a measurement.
{"formula": "Na2BaSi2O6", "space_group": "P2_1", "property": "Raman spectrum", "method": {"name": "harmonic modes at Γ, from force constants, Born charges and Raman tensors by perturbation theory in r²SCAN, with Placzek's formula for a powder's areas at 532 nm and 300 K, off resonance", "program": "The DFT code, with our own scripts for the modes, their symmetries and their areas", "known_error": "In our tests on 40 insulators, half of 110 measured Raman lines were met within 1.4%, and nine in ten within 7%; the line of largest area was the one that is measured strongest in 8 of 10 crystals (whose spectra we took from memory), and no efficiency was set against a measured one."}, "notes": ["Strongest means of largest area. Widths aren't calculated, and a narrow line may stand taller.", "Only a few kinds of bond are examined in naming a mode's motion, so it may also stretch others.", "Stability away from Γ wasn't calculated.", "The remaining notes are on the crystal's structure and ground state.", "The gap in r²SCAN is typically 20 to 30% too narrow, by our tests."], "caution": "Some of these results are doubtful; see the notes after them.", "structure": {"cell": {"a": 5.708, "b": 4.77, "c": 11.366, "beta": 91.47}, "sites": [["Na", "2a", 0.1818, -0.0022, 0.4851], ["Na", "2a", 0.3006, 0.5, 0.3211], ["Ba", "2a", 0.2518, 1.0121, 0.0971], ["Si", "2a", 0.2206, 0.9488, 0.8042], ["Si", "2a", 0.3218, 0.4567, 0.652], ["O", "2a", 0.0128, 0.5282, 0.1276], ["O", "2a", 0.1739, 0.6247, 0.7549], ["O", "2a", 0.2248, 0.5182, 0.5214], ["O", "2a", 0.2532, 0.1224, 0.679], ["O", "2a", 0.4024, 0.002, 0.3221], ["O", "2a", 0.4572, 0.9756, 0.8826]], "relaxed_in": "r²SCAN", "starting_structure": "a measured one from the Crystallography Open Database"}, "values": {"lines_allowed_by_symmetry": 63, "strongest_line_cm-1": 627, "strongest_line_percent_of_area": 16, "strongest_line_efficiency_1e-9_per_cm_per_sr": 16, "total_efficiency_1e-9_per_cm_per_sr": 100, "lines": [{"frequency_cm-1": 53, "symmetry": "B", "area_percent_of_strongest": 2, "kinetic_energy_and_motion": "O 40%, Ba 34%, Na 17%"}, {"frequency_cm-1": 69, "symmetry": "A", "area_percent_of_strongest": 6, "kinetic_energy_and_motion": "O 41%, Ba 26%, Si 22%"}, {"frequency_cm-1": 73, "symmetry": "B", "area_percent_of_strongest": 7, "kinetic_energy_and_motion": "Ba 79%"}, {"frequency_cm-1": 85, "symmetry": "A", "area_percent_of_strongest": 5, "kinetic_energy_and_motion": "Ba 61%, O 21%"}, {"frequency_cm-1": 98, "symmetry": "A", "area_percent_of_strongest": 5, "kinetic_energy_and_motion": "Ba 55%, O 31%"}, {"frequency_cm-1": 100, "symmetry": "B", "area_percent_of_strongest": 2, "kinetic_energy_and_motion": "O 62%, Si 21%"}, {"frequency_cm-1": 108, "symmetry": "A", "area_percent_of_strongest": 13, "kinetic_energy_and_motion": "Ba 78%"}, {"frequency_cm-1": 117, "symmetry": "A", "area_percent_of_strongest": 13, "kinetic_energy_and_motion": "O 58%, Na 20%, Si 19%"}, {"frequency_cm-1": 128, "symmetry": "B", "area_percent_of_strongest": 9, "kinetic_energy_and_motion": "O 44%, Ba 29%, Si 15%"}, {"frequency_cm-1": 137, "symmetry": "A", "area_percent_of_strongest": 13, "kinetic_energy_and_motion": "Na 72%, O 17%"}, {"frequency_cm-1": 141, "symmetry": "B", "area_percent_of_strongest": 4, "kinetic_energy_and_motion": "Na 67%, O 22%"}, {"frequency_cm-1": 145, "symmetry": "A", "area_percent_of_strongest": 24, "kinetic_energy_and_motion": "O 54%, Na 21%"}, {"frequency_cm-1": 149, "symmetry": "B", "area_percent_of_strongest": 3, "kinetic_energy_and_motion": "O 53%, Na 26%, Ba 15%"}, {"frequency_cm-1": 154, "symmetry": "B", "area_percent_of_strongest": 9, "kinetic_energy_and_motion": "O 54%, Na 35%"}, {"frequency_cm-1": 155, "symmetry": "A", "area_percent_of_strongest": 8, "kinetic_energy_and_motion": "O 78%"}, {"frequency_cm-1": 172, "symmetry": "A", "area_percent_of_strongest": 5, "kinetic_energy_and_motion": "Na 57%, O 28%"}, {"frequency_cm-1": 172, "symmetry": "B", "area_percent_of_strongest": 1, "kinetic_energy_and_motion": "Na 48%, O 24%, Ba 23%"}, {"frequency_cm-1": 179, "symmetry": "B", "area_percent_of_strongest": 3, "kinetic_energy_and_motion": "Na 60%, O 26%"}, {"frequency_cm-1": 182, "symmetry": "B", "area_percent_of_strongest": 23, "kinetic_energy_and_motion": "Na 59%, O 33%"}, {"frequency_cm-1": 183, "symmetry": "A", "area_percent_of_strongest": 4, "kinetic_energy_and_motion": "Na 81%"}, {"frequency_cm-1": 199, "symmetry": "A", "area_percent_of_strongest": 1, "kinetic_energy_and_motion": "Na 81%"}, {"frequency_cm-1": 205, "symmetry": "A", "area_percent_of_strongest": 5, "kinetic_energy_and_motion": "O 55%, Na 36%"}, {"frequency_cm-1": 227, "symmetry": "B", "area_percent_of_strongest": 1, "kinetic_energy_and_motion": "Na 90%"}, {"frequency_cm-1": 229, "symmetry": "A", "area_percent_of_strongest": "<1", "kinetic_energy_and_motion": "Na 66%, O 23%"}, {"frequency_cm-1": 237, "symmetry": "A", "area_percent_of_strongest": 4, "kinetic_energy_and_motion": "O 55%, Na 34%"}, {"frequency_cm-1": 241, "symmetry": "B", "area_percent_of_strongest": 2, "kinetic_energy_and_motion": "O 50%, Na 44%"}, {"frequency_cm-1": 252, "symmetry": "B", "area_percent_of_strongest": 10, "kinetic_energy_and_motion": "O 55%, Na 35%"}, {"frequency_cm-1": 261, "symmetry": "A", "area_percent_of_strongest": 7, "kinetic_energy_and_motion": "O 57%, Na 38%"}, {"frequency_cm-1": 272, "symmetry": "B", "area_percent_of_strongest": 17, "kinetic_energy_and_motion": "Na 48%, O 47%"}, {"frequency_cm-1": 284, "symmetry": "A", "area_percent_of_strongest": 8, "kinetic_energy_and_motion": "O 87%"}, {"frequency_cm-1": 292, "symmetry": "B", "area_percent_of_strongest": 12, "kinetic_energy_and_motion": "O 86%"}, {"frequency_cm-1": 298, "symmetry": "A", "area_percent_of_strongest": 3, "kinetic_energy_and_motion": "O 75%, Na 19%"}, {"frequency_cm-1": 302, "symmetry": "B", "area_percent_of_strongest": 11, "kinetic_energy_and_motion": "O 85%"}, {"frequency_cm-1": 360, "symmetry": "B", "area_percent_of_strongest": 7, "kinetic_energy_and_motion": "O 95%"}, {"frequency_cm-1": 361, "symmetry": "A", "area_percent_of_strongest": 4, "kinetic_energy_and_motion": "O 96%"}, {"frequency_cm-1": 382, "symmetry": "A", "area_percent_of_strongest": 21, "kinetic_energy_and_motion": "O 88%"}, {"frequency_cm-1": 391, "symmetry": "B", "area_percent_of_strongest": 4, "kinetic_energy_and_motion": "O 67%, Si 31%"}, {"frequency_cm-1": 396, "symmetry": "A", "area_percent_of_strongest": 13, "kinetic_energy_and_motion": "O 66%, Si 31%"}, {"frequency_cm-1": 403, "symmetry": "B", "area_percent_of_strongest": 2, "kinetic_energy_and_motion": "O 78%, Si 16%"}, {"frequency_cm-1": 440, "symmetry": "B", "area_percent_of_strongest": "<1", "kinetic_energy_and_motion": "O 85%"}, {"frequency_cm-1": 461, "symmetry": "A", "area_percent_of_strongest": 13, "kinetic_energy_and_motion": "O 89%"}, {"frequency_cm-1": 472, "symmetry": "B", "area_percent_of_strongest": 2, "kinetic_energy_and_motion": "O 67%, Si 32%"}, {"frequency_cm-1": 473, "symmetry": "A", "area_percent_of_strongest": 3, "kinetic_energy_and_motion": "O 68%, Si 30%"}, {"frequency_cm-1": 515, "symmetry": "A", "area_percent_of_strongest": 9, "kinetic_energy_and_motion": "O 66%, Si 33%"}, {"frequency_cm-1": 520, "symmetry": "B", "area_percent_of_strongest": 3, "kinetic_energy_and_motion": "O 69%, Si 29%"}, {"frequency_cm-1": 538, "symmetry": "B", "area_percent_of_strongest": 3, "kinetic_energy_and_motion": "O 65%, Si 35%"}, {"frequency_cm-1": 547, "symmetry": "A", "area_percent_of_strongest": 3, "kinetic_energy_and_motion": "O 63%, Si 36%"}, {"frequency_cm-1": 626, "symmetry": "B", "area_percent_of_strongest": 32, "kinetic_energy_and_motion": "O 69%, Si 31%"}, {"frequency_cm-1": 627, "symmetry": "A", "area_percent_of_strongest": 100, "kinetic_energy_and_motion": "O 70%, Si 30%"}, {"frequency_cm-1": 736, "symmetry": "B", "area_percent_of_strongest": 1, "kinetic_energy_and_motion": "Si 67%, O 33%; stretches Si–O"}, {"frequency_cm-1": 742, "symmetry": "A", "area_percent_of_strongest": 2, "kinetic_energy_and_motion": "Si 62%, O 37%; stretches Si–O"}, {"frequency_cm-1": 886, "symmetry": "B", "area_percent_of_strongest": 2, "kinetic_energy_and_motion": "O 84%, Si 16%; stretches Si–O"}, {"frequency_cm-1": 893, "symmetry": "A", "area_percent_of_strongest": 10, "kinetic_energy_and_motion": "O 84%, Si 16%; stretches Si–O"}, {"frequency_cm-1": 896, "symmetry": "B", "area_percent_of_strongest": 3, "kinetic_energy_and_motion": "O 79%, Si 21%; stretches Si–O"}, {"frequency_cm-1": 897, "symmetry": "A", "area_percent_of_strongest": 5, "kinetic_energy_and_motion": "O 82%, Si 18%; stretches Si–O"}, {"frequency_cm-1": 958, "symmetry": "A", "area_percent_of_strongest": 90, "kinetic_energy_and_motion": "O 69%, Si 31%; stretches Si–O"}, {"frequency_cm-1": 961, "symmetry": "B", "area_percent_of_strongest": 12, "kinetic_energy_and_motion": "O 68%, Si 32%; stretches Si–O"}, {"frequency_cm-1": 983, "symmetry": "B", "area_percent_of_strongest": 2, "kinetic_energy_and_motion": "O 55%, Si 45%; stretches Si–O"}, {"frequency_cm-1": 988, "symmetry": "B", "area_percent_of_strongest": 2, "kinetic_energy_and_motion": "O 72%, Si 28%; stretches Si–O"}, {"frequency_cm-1": 990, "symmetry": "A", "area_percent_of_strongest": 3, "kinetic_energy_and_motion": "O 53%, Si 47%; stretches Si–O"}, {"frequency_cm-1": 1003, "symmetry": "A", "area_percent_of_strongest": 30, "kinetic_energy_and_motion": "O 62%, Si 38%; stretches Si–O"}, {"frequency_cm-1": 1039, "symmetry": "B", "area_percent_of_strongest": "<1", "kinetic_energy_and_motion": "O 55%, Si 45%; stretches Si–O"}, {"frequency_cm-1": 1057, "symmetry": "A", "area_percent_of_strongest": 14, "kinetic_energy_and_motion": "O 59%, Si 41%; stretches Si–O"}], "optical_modes_by_where_symmetry_allows_them": {"Raman and infrared": "32A + 31B"}, "mean_electronic_permittivity": 2.61}, "ground_state": {"method": "r²SCAN", "program": "dft", "energy_above_hull_meV_per_atom": 8, "magnetic_order": "none"}, "notes_on_the_results": {"notes": ["The line at 958 cm⁻¹ is 90% as strong as the strongest, so a small error could make them change places.", "A spectrum might not resolve the strongest and the line at 625.6 cm⁻¹. As one line, they would have an efficiency of 21.4 × 10⁻⁹ per cm and steradian, but only vibrations that symmetry makes equal count as one line here.", "In the vibration at 627 cm⁻¹, with the largest move of an atom taken as 0.1 Å, the first-order changes of length include +0.01 to +0.09 Å for Si–O (1.60 to 1.67 Å long, and changing most at 1.67), −0.09 to +0.03 Å for Na–O (2.27 to 2.71 Å long, and changing most at 2.31) and −0.08 to +0.03 Å for Ba–O (2.68 to 3.06 Å long, and changing most at 3.04).", "For the three strongest lines, the sites with at least 15% of the kinetic energy are: O4 (23%), O2 (19%) and Si2 (16%) in the A line at 627 cm⁻¹; Si2 (23%), O5 (19%), O1 (16%) and O6 (16%) in the A line at 958 cm⁻¹; O4 (23%), O2 (19%), Si1 (16%) and Si2 (15%) in the B line at 626 cm⁻¹. An element's sites are numbered in the structure's order.", "Polar modes are given at their transverse frequencies, with only the Raman area that is scattered within about 15 cm⁻¹ of those. Their longitudinal and oblique waves scatter at other frequencies, up to 1099 cm⁻¹, and are left out of the lines, the total and the shares."]}, "run_times": {"this_property": ["r²SCAN DFPT Γ-point phonons, permittivity and Born charges with their ground state (22 atoms, 32 k-points, further k-points of its own for the field's response): 56 s on 16 vCPUs (Intel Xeon).", "r²SCAN DFPT Raman tensors and χ⁽²⁾ with their ground state (22 atoms, 24 k-points, 40-point k-mesh for the density and further k-points of its own for the field's response): 98 s on 16 vCPUs (AMD EPYC).", "Together these used 41 vCPU-minutes."]}}